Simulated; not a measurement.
{"molecule": "BiOCl", "what": "The cross section and rate for the ionisation of chlorooxobismuth by electrons, with its polarisability, in the gas", "formula": "BiClO", "about": "Each species is calculated as one molecule in vacuum, in its lowest form found. Molecules are chosen to fill series, and some have never been made.", "series": ["The ions of MOCl, in the gas"], "method": {"structure": "The lowest form found of the neutral, a singlet, from starts that the learned potential OrbMol-v2 proposed. It was relaxed in ωB97X-D3(BJ), in PySCF.", "cross_section": "The binary-encounter-Bethe (BEB) model of Kim and Rudd (Phys. Rev. A 50, 3954), a formula with no fitted constant, on the binding and kinetic energies of Hartree–Fock orbitals from PySCF 2.15.1. Those are in def2-TZVP. The level with the largest share (46%) of the orbital that ωB97X-D3(BJ)'s ion lacks is moved to ωB97M-V's vertical ionisation energy, as is any that lies above that, and the others keep Hartree–Fock's energies, which are often too deep. The rates depend strongly on those levels, so they're rougher than the peak. It's the total over all the ions that a collision gives, but leaves out excitation followed by autoionisation. Orbitals of like energies are listed together. Atoms beyond Ne have that basis uncontracted, and SBKJC core potentials, after Huo and Kim (Chem. Phys. Lett. 319, 576). Ionisation from those cores is left out.", "on_G₀W₀'s_levels": "The same sum, on ωB97X-D3(BJ)'s orbitals in that basis, with their binding energies from PySCF's G₀W₀ (density-fitted, by analytic continuation), and with no level moved. Each estimates a band of the photoelectron spectrum, without spin–orbit coupling, though beyond about 20 eV a real band often breaks up into satellites. Levels that DFT puts deeper than 40 eV only keep DFT's energies, and are marked so. A level's make-up is Löwdin's, in the free atoms' orbitals.", "dipole_and_polarisability": "ωB97M-V without its VV10 term, in PySCF, with all electrons in x2c-TZVPPall and diffuse functions. The polarisability is the electronic part alone, from the dipole in small static fields."}, "checks_against_measurements": ["On 13 measured peak cross sections of main-group molecules (etchants, CO2 and halides of Si, Ga, Ge and Sn), BEB on Hartree–Fock's levels is off by a mean of 1.54 Å² (20.6%), and it misses the limits that were set beforehand (20% in values, 50% in their differences, and 85% of those with the right sign). Its mean signed error is -9.8%, and its largest is 3.71 Å². Its differences between related molecules are 38% off, and 10 of the 11 that are clearly not zero have the right sign. On those 13, BEB on G₀W₀'s levels is off by 22.7%, and misses the limits too. On 7 more (alcohols, oxides of nitrogen and C2H2), which are too few to judge, the two are off by 12.5% and 20.6%, or 16.1% and 19.5% with a rough value for SiMe4.", "The rates, and the cross sections away from the peak, aren't checked.", "On 240 measured photoelectron bands up to 20 eV, of 50 small closed-shell molecules with no metal (matched in order), G₀W₀ is off by a mean of 0.24 eV (1.6%) and at most 1.0 eV, which passes the limit of 3% that was set beforehand. On 58 measured first bands of closed shells, many with heavy atoms, G₀W₀ is off by a mean of 0.15 eV (1.3%) and at most 0.5 eV, which passes the limit of 3% that was set beforehand. Radicals' aren't checked.", "On 16 measured polarisabilities (of hydrides, halides, three metallocenes and OsO4), ωB97M-V is off by a mean of 0.31 Å³ (3.6%), which passes the limit of 6% that was set beforehand, as do its trends. It had no case like this one, so this counts as unchecked."], "vertical_ionisation_energy_eV": {"ωB97M-V": 9.92, "PBE0-D3(BJ)": 9.85, "r²SCAN-D4": 9.9, "B2GP-PLYP-D3(BJ)": 10.24, "CCSD(T)": 10.17}, "Hartree–Fock_orbitals_[binding_eV,kinetic_eV,electrons]": [[11.2, 37.4, 2, "moved to the ionisation energy"], [11.3, 43.7, 2], [11.9, 43.3, 2], [12.8, 22.9, 2], [13.1, 31.3, 2], [13.9, 32.8, 2], [20.2, 21.6, 2], [29.1, 15.2, 2], [33.1, 70.4, 2], [558.8, 794.8, 2]], "BEB_cross_section_Å²": {"10 eV": 0.0092, "12 eV": 0.318, "15 eV": 1.53, "20 eV": 3.64, "30 eV": 6.38, "50 eV": 8.52, "70 eV": 8.91, "100 eV": 8.58, "200 eV": 6.71, "500 eV": 3.88, "1000 eV": 2.34}, "its_peak": {"eV": 70, "Å²": 8.91}, "BEB_rate_coefficient_for_Maxwellian_electrons_m³_per_s": {"kT = 2 eV": {"value": 2.3e-16, "with_the_methods'_highest_and_lowest_ionisation_energies": [2e-16, 2.3e-16]}, "kT = 3 eV": {"value": 1.9e-15, "with_the_methods'_highest_and_lowest_ionisation_energies": [1.8e-15, 2e-15]}, "kT = 5 eV": {"value": 1.3e-14, "with_the_methods'_highest_and_lowest_ionisation_energies": [1.2e-14, 1.3e-14]}, "kT = 10 eV": {"value": 6.5e-14, "with_the_methods'_highest_and_lowest_ionisation_energies": [6.4e-14, 6.5e-14]}}, "on_G₀W₀'s_levels": {"G₀W₀_levels_[binding_eV,kinetic_eV,electrons,make-up]": [[10.2, 49.7, 2, "68% O 2p, 21% Cl 3p"], [10.7, 43.1, 2, "60% O 2p, 28% Cl 3p"], [10.9, 39.7, 2, "45% Cl 3p, 42% O 2p"], [12.0, 24.4, 2, "67% Cl 3p"], [12.1, 30.8, 2, "52% Cl 3p, 28% O 2p"], [12.8, 28.7, 2, "52% Cl 3p, 23% O 2p"], [18.6, 23.4, 2, "62% Bi 6s"], [24.6, 16.9, 2, "85% Cl 3s"], [27.5, 67.1, 2, "74% O 2s"], [522.5, 794.0, 2, "100% O 1s", "DFT's"]], "BEB_cross_section_Å²": {"12 eV": 0.41, "15 eV": 1.99, "20 eV": 4.29, "30 eV": 7.27, "50 eV": 9.52, "70 eV": 9.87, "100 eV": 9.44, "200 eV": 7.33, "500 eV": 4.22, "1000 eV": 2.54}, "its_peak": {"eV": 68, "Å²": 9.87}, "BEB_rate_coefficient_for_Maxwellian_electrons_m³_per_s": {"kT = 2 eV": 2.8e-16, "kT = 3 eV": 2.4e-15, "kT = 5 eV": 1.5e-14, "kT = 10 eV": 7.5e-14}, "agreement": "Its first level, at 10.17 eV, is 3% above ωB97M-V's vertical ionisation energy without its spin–orbit shift. Its peak is 11% above that on Hartree–Fock's levels, and its rate at kT = 3 eV is 23% above theirs."}, "in_ωB97M-V": {"dipole_moment_D": 4.85, "mean_polarisability_Å³": 8.76}, "atoms_in_ωB97X-D3(BJ)_Å": "Bi 0.000 0.000 0.000; O 1.119 0.213 -1.484; Cl 1.266 -1.530 1.410", "run_times": ["ωB97X-D3(BJ) relaxations of a neutral species, with its vibrations, and its single points in four functionals and with spin–orbit coupling, and its ions at that structure, its Hartree–Fock orbitals and its dipole in small fields, in PySCF (3 atoms): 202 s on 4 vCPUs (AMD EPYC).", "ωB97X-D3(BJ) single points of a neutral and its cation, with the neutral's Hartree–Fock orbitals and G0W0 levels, in PySCF (3 atoms): 24 s on 4 vCPUs (AMD EPYC)."]}